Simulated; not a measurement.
{"formula": "BaMn2(PO4)2", "space_group": "I4_1/acd", "property": "refractive index and optical absorption", "method": {"name": "r²SCAN+U by independent particles, moved to HSE06's gap, without excitons, local fields, phonons or spin–orbit coupling", "program": "dft", "known_error": "We have no test on magnets, and in our tests on 54 other crystals with direct gaps over 1.2 eV, it missed the refractive index measured below the gap by 3% on average."}, "notes": ["In a magnet one shift for all transitions is crude, and those within an ion's own shell, which colour many such crystals, are missing.", "The onsets share the error of HSE06's gap. We have no test on such salts of divalent manganese, and in our tests on ten ionic halides without moments, to which it gave 4 to 6 eV, HSE06 was 1.1 to 2.6 eV narrower than the measured band gap.", "The remaining notes are on the crystal's structure and ground state.", "In our tests on oxides of divalent Mn or Ni, the gap in r²SCAN with a U was mostly too narrow, by up to 1.8 eV.", "r²SCAN+U can choose the wrong magnetic order, or give one to a crystal that really has none."], "structure": {"origin_choice": 2, "cell": {"a": 12.261, "c": 8.467}, "sites": [["Ba", "8a", 0, 0.25, 0.375], ["Mn", "16f", 0.1713, 0.4213, 0.125], ["P", "16e", 0.0737, 0, 0.25], ["O", "32g", -0.0002, 0.0819, 0.1625], ["O", "32g", 0.1463, 0.0652, 0.3671]], "relaxed_in": "r²SCAN+U (U = 1.7 eV on Mn)", "starting_structure": "a calculated one from the Open Quantum Materials Database"}, "values": {"refractive_index_at_long_wavelengths": 1.75, "electronic_permittivity": 3.07, "refractive_index_at_589_nm": 1.77, "refractive_index_at_589_nm_by_polarisation": {"across c": 1.78, "along c": 1.76}, "birefringence_at_long_wavelengths": 0.011, "birefringence_at_589_nm": 0.012, "abbe_number": 60, "onset_of_direct_absorption_at_1_per_μm_eV": 5.9, "onset_above_band_gap_eV": 0.48, "onset_of_direct_absorption_at_10_per_μm_eV": 7.16, "direct_absorption_at_589_nm_per_μm": 0, "efficiency_of_an_ideal_solar_cell_0.5_μm_thick_by_direct_absorption_percent": 0.0}, "ground_state": {"method": "r²SCAN+U", "program": "dft", "energy_above_hull_meV_per_atom": 0, "magnetic_order": "antiferromagnetic"}, "notes_on_the_results": {"notes": ["Every transition is moved up by 1.05 eV, which makes the least direct gap 5.42 eV, as in HSE06. That is also its band gap.", "The transition across r²SCAN+U's least direct gap, at Γ, is weak: its Kane energy 2|p|²/m is 0.01 eV, as a mean over polarisations (0.00 across c and 0.04 along c). The first transition at that point whose mean Kane energy is 1 eV or more lies 2.34 eV higher.", "Direct absorption that is under 1 per μm, but can still matter in a thick piece, begins at the least direct gap of 5.42 eV.", "Some polarisation reaches 1 per μm at 5.89 eV, and at 5.99 eV all of them do, a spread of 0.10 eV. By axis, it is first reached at 5.89 eV across c and 5.99 eV along c.", "Up to 12 eV, the mean ε₂, smoothed by 0.1 eV, has peaks of 0.49 at 6.3 eV and 3.3 at 10.3 eV."]}, "run_times": {"this_property": ["HSE06 single point (52 atoms, 2×2×2 k-mesh, spin-polarised): 33 s on 16 vCPUs (AMD EPYC).", "r²SCAN+U single point with independent-particle optics (52 atoms, 81 k-points, 398 bands, k·p interpolation between the k-points, spin-polarised): 2.1 min on 16 vCPUs (AMD EPYC).", "r²SCAN+U single point with independent-particle optics (52 atoms, 81 k-points, 1 k-point for the optics, 145 empty bands, spin-polarised): 67 s on 16 vCPUs (AMD EPYC).", "Together these used 60 vCPU-minutes."]}}